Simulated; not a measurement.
{"formula": "CeZnAsN", "space_group": "R-3m", "property": "refractive index and optical absorption", "method": {"name": "r²SCAN by independent particles, moved to HSE06's gap, without excitons, local fields, phonons or spin–orbit coupling", "program": "dft", "known_error": "In our tests on 54 crystals with direct gaps over 1.2 eV, it missed the refractive index measured below the gap by 3% on average, while Abbe numbers were about a quarter too high, and absorption near the edge was often only half the measured."}, "notes": ["The onsets share the error of HSE06's gap. In our three tests on gaps that end in an empty f level, HSE06 without spin–orbit coupling lay 0 to 1.1 eV above the measured optical gap."], "caution": "Some of these results are doubtful; see the notes after them.", "values": {"refractive_index_at_long_wavelengths": 3.83, "electronic_permittivity": 14.7, "refractive_index_at_589_nm": 4.25, "refractive_index_at_589_nm_by_polarisation": {"across c": 4.03, "along c": 4.67}, "birefringence_at_long_wavelengths": 0.334, "birefringence_at_589_nm": 0.642, "abbe_number": null, "onset_of_direct_absorption_at_1_per_μm_eV": 1.14, "onset_above_band_gap_eV": 0.29, "onset_of_direct_absorption_at_10_per_μm_eV": 1.42, "direct_absorption_at_589_nm_per_μm": 48, "efficiency_of_an_ideal_solar_cell_0.5_μm_thick_by_direct_absorption_percent": 22.5}, "structure": {"cell": {"a": 4.004, "c": 31.461}, "sites": [["Ce", "6c", 0, 0, 0.1227], ["Zn", "6c", 0, 0, 0.3045], ["As", "6c", 0, 0, 0.3878], ["N", "6c", 0, 0, 0.1939]], "relaxed_in": "r²SCAN", "starting_structure": "a calculated one, made by putting other elements into a structure from the Materials Project or the Crystallography Open Database and relaxing it with the learned potential PET-OMat"}, "ground_state": {"method": "r²SCAN", "program": "dft", "energy_above_hull_meV_per_atom": 0, "magnetic_order": "none"}, "notes_on_the_results": {"notes": ["Every transition is moved up by 0.47 eV, which makes the least direct gap 0.90 eV, as in HSE06. The band gap in HSE06 is 0.84 eV, and without phonons nothing is absorbed between the two.", "The transition across r²SCAN's least direct gap, at Γ, is forbidden or nearly so: its Kane energy 2|p|²/m is under 0.01 eV. The first transition at that point whose mean Kane energy is 1 eV or more lies 1.65 eV higher.", "Some polarisation reaches 1 per μm at 1.09 eV, and at 1.24 eV all of them do, a spread of 0.15 eV. By axis, it is first reached at 1.09 eV across c and 1.24 eV along c.", "Up to 8 eV, the mean ε₂, smoothed by 0.1 eV, has peaks of 19 at 2.2 eV and 15 at 5.3 eV.", "Light of 589 nm lies above the direct gap, so the index there is the real part of a complex one, which we haven't tested and which can change fast with the wavelength. The mean index doesn't rise from 656 nm to 486, where it is 4.54 and 3.06, so it has no Abbe number.", "Sunlight (AM1.5G) offers 52.4 mA/cm² above the band gap of 0.84 eV, of which a film 500 nm thick on a mirror, with no reflection at its front, absorbs 44.1 by direct transitions. With only the radiative loss of a perfect absorber with that gap, a film's efficiency would be 22.5%. That is as uncertain as the absorption near the edge.", "The shift exceeds the gap that it corrects, so the strength of the absorption near the edge is uncertain. r²SCAN misplaces the f levels of Ce, so the transitions from or to them are unreliable.", "The remaining notes are on the crystal's structure and ground state.", "In r²SCAN, a gap as narrow as this crystal's is often half the real one, or less."]}, "run_times": {"this_property": ["HSE06 single point with band energies (8 atoms, 98 k-points, bands at 2 k-points): 29 s on 16 vCPUs (AMD EPYC).", "HSE06 single point (8 atoms, 98 k-points): 28 s on 16 vCPUs (Intel Xeon).", "r²SCAN single point with independent-particle optics (8 atoms, 338 k-points, 169-point k-mesh for the optics, 98 bands, k·p interpolation between the k-points): 77 s on 4 vCPUs (Intel Xeon).", "r²SCAN single point with independent-particle optics (8 atoms, 338 k-points, 1 k-point for the optics, 35 empty bands): 38 s on 4 vCPUs (Intel Xeon).", "Together these used 23 vCPU-minutes."]}}